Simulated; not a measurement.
{"formula": "IrSbTe", "space_group": "P2_13", "property": "point defect", "of": {"defect": "F on Te's site"}, "method": {"name": "r²SCAN supercell at one k-point, searched from several starting structures in PBEsol, corrected for its size, and set against HSE06's band edges", "program": "VASP 6.6.1, with our DFT code for the band edges and the permittivity, and pydefect 0.10.1 for the correction", "known_error": "Twenty donors' levels were 0.15 eV from measured ones on average, but the seven deeper than 0.1 eV were 0.4 off and the worst 1.4; formation energies were 0.5 eV off for Schottky and Frenkel pairs, nearly all in halides, and a like calculation of neutral oxygen vacancies was 0.8 eV off."}, "notes": ["Charges from +1 to −1 were calculated, in a supercell of 48 atoms whose images lie 11.2 Å apart. There, at one mean-value k-point, away from Γ, VASP relaxed eight defect structures with PBEsol, and then, with r²SCAN, the best at each charge that the defect held. A relaxation stops, often at its first step in the second functional, once it is predicted to gain under 4 meV more in the first or 8 meV in the second, and that gain is counted. One that runs out of steps may have up to 50 meV left. The size correction (after Kumagai and Oba) uses a static permittivity of 23.", "F₂ is taken as no richer than at 1000 K and 1 bar, and all else is at 0 K.", "Only the nearest neighbours are listed, so longer bonds may be left out."], "caution": "Some of these results are doubtful; see the notes after them.", "structure": {"cell": {"a": 6.448}, "sites": [["Ir", "4a", 0.0021, 0.0021, 0.0021], ["Sb", "4a", 0.6268, 0.6268, 0.6268], ["Te", "4a", 0.3749, 0.3749, 0.3749]], "relaxed_in": "r²SCAN", "starting_structure": "a calculated one from the Materials Project"}, "values": {"host_band_gap_eV": 1.26, "stable_charges": [1, 0], "further_charges_may_be_stable": true, "transition_levels": [{"charges": "+1/0", "above_valence_band_eV": 1.23, "below_conduction_band_eV": 0.03, "kind": "shallow donor"}], "formation_energy_with_fermi_level_at_valence_band_top_eV": {"+1": 1.5, "0": 2.74}, "formation_energy_with_fermi_level_in_mid_gap_eV": 2.13, "growth_for_these_energies": {"favours_the_defect": "most", "chemical_potentials_from_elements_at_0_K_eV": {"F": -3.09, "Te": -0.79}, "in_equilibrium_with": ["elemental Ir", "solid IrSb₂ from the Materials Project", "solid SbF₃ from the Materials Project"]}}, "ground_state": {"method": "r²SCAN", "program": "our DFT code", "energy_above_hull_meV_per_atom": 0, "magnetic_order": "none"}, "notes_on_the_results": {"notes": ["Aligned by the mean electrostatic potential, HSE06's valence-band top lies 0.24 eV below r²SCAN's, and its conduction-band bottom 0.09 eV above r²SCAN's, whose gap is 0.93 eV with the supercell's settings. These values leave out spin–orbit coupling, which narrows the ground state's gap by 0.03 eV. Unless it is said below, a deep level stays put while those edges move, so its depth changes by that edge's shift.", "The level (+1/0) is shallow: no deeper state of its electron was found by a search that began in PBEsol, and a hydrogen-like model with a calculated band mass of 1.1 free-electron masses binds it by roughly 0.028 eV.", "At a charge of +1, it has 1 Sb at 2.08 Å, where Te had 3 Ir at 2.69 Å and 1 Sb at 2.81 Å (of which 3 Ir are now 2.94 to 2.99 Å away), and lies 0.6 Å off the site.", "This method can miss carriers that trap themselves on low-spin Co in its oxides, so it may miss one on Ir here, and a shallow level may in truth be deep. At a charge of −1 the extra electrons spread widely from each of the search's usual starting structures that settled in PBEsol, whose conduction band lies too low. So four distorted starting structures were relaxed again at a k-point where that band lies 0.11 eV higher. None gave a settled structure with those electrons localised in the gap. A DX centre isn't ruled out.", "Another form of this crystal is 4 meV per atom lower, so this one may be unstable to a distortion that this supercell can't hold.", "The remaining notes are on the crystal's structure and ground state.", "Without spin–orbit coupling, a narrow gap in r²SCAN of a compound of Sb, Te, Hg or Tl can be too wide as well as too narrow."]}, "run_times": {"this_property": ["Our DFT code, r²SCAN single point (12 atoms, 32 k-points): 9 s on 4 vCPUs (AMD EPYC).", "Our DFT code, HSE06 single point with band energies (12 atoms, 54 k-points, bands at 3 k-points): 92 s on 16 vCPUs (AMD EPYC).", "Our DFT code, r²SCAN single point with band energies (12 atoms, 5×5×5 k-mesh, bands at 4 k-points): 13 s on 4 vCPUs (AMD EPYC).", "Our DFT code, r²SCAN DFPT Γ-point phonons, permittivity and Born charges with their ground state (12 atoms, 5×5×5 k-mesh, further k-points of its own for the field's response): 53 s on 16 vCPUs (AMD EPYC).", "pydefect, finite-size charge corrections, 7 runs: 2 to 3 s each on 4 vCPUs (AMD EPYC), summing to 19 s.", "Its runs, timed or not, include those on the perfect crystal, and any on an element, but not those behind its hull of competing phases."]}}